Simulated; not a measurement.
{"formula": "CaCuIn2", "space_group": "Cmcm", "property": "surface energy and work function", "of": {"face": "(0 1 0)", "termination": "Ca, with 2 In at 0.83 Å beneath it as cut"}, "method": {"name": "r²SCAN on a slab", "program": "dft", "known_error": "In our r²SCAN tests, work functions were 0.2 eV too low on average and up to 0.7 (37 faces of 16 crystals), and five elements' mean surface energies within 21% of measurement; compounds' are untested."}, "notes": ["The surface stress is rough: in our test on one face of a metal, it went from 0.8 to 1.9 N/m with the mesh and the thickness.", "The cut breaks 24.3 Ca–In (3.50 Å), 6.1 Ca–Cu (3.03 Å) and 6.1 In–In (3.19 Å) bonds per nm², for the two new faces together.", "The slab is bare and stoichiometric. A learned potential (PET-OMat) chose its cut and starting positions, from which r²SCAN relaxed it. A reconstruction may have been missed, and no other thickness was tried."], "values": {"surface_energy_J_per_m2": 0.7, "work_function_eV": 2.96, "tensile_surface_stress_averaged_over_directions_N_per_m": 0.3, "outer_atoms_move_out_from_slab_middle_A": {"Ca": -0.11}}, "structure": {"cell": {"a": 4.432, "b": 10.74, "c": 7.431}, "sites": [["Ca", "4c", 0, 0.067, 0.25], ["Cu", "4c", 0, 0.7846, 0.25], ["In", "8f", 0, 0.3557, 0.0516]], "relaxed_in": "r²SCAN", "starting_structure": "a measured one from the Crystallography Open Database", "slab": {"atoms": 24, "thickness_A": 16.1, "surface_cell": {"a": 4.43, "b": 7.43, "gamma": 90.0}}}, "ground_state": {"method": "r²SCAN", "program": "dft", "energy_above_hull_meV_per_atom": 39, "magnetic_order": "none"}, "run_times": {"this_property": ["The learned potential PET-OMat, first guess at the structure, which DFT may not use (8 atoms): 8 s on 4 vCPUs (AMD EPYC).", "The learned potential PET-OMat, screening and relaxations of candidate slabs, 3 runs (at most 112 atoms): from 27 s (1 face) to 1.9 min (14 faces) on 16 vCPUs, summing to 3.0 min.", "r²SCAN relaxation in a fixed cell, 5 runs (cell with vacuum): from 26 s (24 atoms, 45 k-points, 4 steps) to 1.7 min (32 atoms, 35 k-points, 5 steps) on 16 vCPUs (AMD EPYC), summing to 3.9 min.", "r²SCAN single point, 9 runs: from 14 s (8 atoms, 1,521 k-points) to 2.1 min (32 atoms, 70 k-points, cell with vacuum) on 16 vCPUs (AMD EPYC), summing to 6.1 min.", "Together these used 3.5 vCPU-hours.", "These runs were for 5 cuts of its faces together."]}}